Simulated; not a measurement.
{"formula": "Co4Nb2O9", "space_group": "P-3c1", "property": "relaxed structure and ground state", "method": {"name": "PBE+U (U = 3.32 eV on Co)", "program": "dft", "in_general": "The crystal is relaxed with density functional theory in a plane-wave PAW code, using PBE+U, with spin. That is PBE, a GGA functional, with Dudarev's U of 2.4 eV on V, 2.8 eV on Cr, 3.9 eV on Mn, 3.5 eV on Fe, 3.32 eV on Co, 6.2 eV on Ni, 4.38 eV on Mo and 6.2 eV on W. DFT starts from a learned potential's guess (PET-MAD or PET-OMat) where that lies near the starting structure, and from the starting structure too where the guess goes far. A few collinear magnetic orders are tried wherever a moment survives, and the relaxation keeps the starting symmetry unless such an order, or an order of the orbitals, lowers it. All this is at 0 K, for perfectly ordered crystals, without zero-point energy, spin–orbit coupling or long-range dispersion forces. Each U acts on the metal's d orbitals, made orthogonal to its neighbours' orbitals. The values are those that Wang et al. use (2021, Sci. Rep. 11, 15496), but we refitted V's, Cr's and Fe's to measured enthalpies, since theirs act on other orbitals and are too strong on these. With a U the d electrons can settle in several states. So where a magnetic ion's electrons have a choice of orbitals, or a magnet has little or no gap, the DFT code searches for the lowest state within the cell. Where its orbitals have less symmetry than the crystal, the atoms are free to follow.", "caveats": ["The reference energies of O₂, F₂, Cl₂ and each metal with a U, and most values of U, were fitted to measured formation enthalpies, which may have included this crystal's."]}, "caution": "Some of these results are doubtful; see the notes after them.", "structure": {"cell": {"a": 5.23, "c": 14.262}, "sites": [["Co", "4d", "1/3", "2/3", 0.0157], ["Co", "4d", "1/3", "2/3", 0.3044], ["Nb", "4c", 0, 0, 0.1417], ["O", "6f", 0.2867, 0, 0.25], ["O", "12g", 0.0216, 0.3392, 0.9158]], "relaxed_in": "PBE+U (U = 3.32 eV on Co)", "starting_structure": "a measured one from the Crystallography Open Database", "before_relaxation": {"space_group": "P-3c1", "cell": {"a": 5.174, "c": 14.146}, "sites": [["Co", "4d", "1/3", "2/3", 0.0138], ["Co", "4d", "1/3", "2/3", 0.307], ["Nb", "4c", 0, 0, 0.1422], ["O", "6f", 0.2876, 0, 0.25], ["O", "12g", 0.0235, 0.3414, 0.9153]]}}, "values": {"volume_Å3_per_atom": 11.26, "density_g_per_cm3": 5.56, "formation_energy_eV_per_atom": -2.067, "band_gap_eV": 2.32, "least_direct_gap_eV": 2.32, "magnetic_order": "antiferromagnetic", "net_spin_moment_μB_per_formula_unit": 0.0, "largest_atomic_spin_moment_μB": 2.55}, "measured": ["Measured at 297 K: a = 5.174 Å and c = 14.146 Å (Acta Crystallographica E, 2006; COD 2208889). The relaxed volume is 3.0% larger. In the measured cell, the relaxed fractional coordinates put every atom within 0.04 Å of its measured place."], "notes_on_the_results": {"notes": ["Relaxed Co₄Nb₂O₉: space group P-3c1, 30 atoms in the primitive cell, 11.26 Å³ per atom, 5.56 g/cm³", "Neighbours: Co1 has 6 O (3 at 2.08 and 3 at 2.20 Å) [CoO₆ octahedron, angles 82 to 100°]. Co2 has 6 O (3 at 2.03 and 3 at 2.31 Å) [CoO₆ octahedron, uneven bonds, angles 78 to 106°]. Nb has 6 O (3 at 1.91 and 3 at 2.15 Å) [NbO₆ octahedron, uneven bonds, angles 74 to 103°]. O1 has 2 Co at 2.03 Å and 2 Nb at 2.15 Å. O2 has 1 Nb at 1.91 Å and 3 Co (1 at 2.08, 1 at 2.20 and 1 at 2.31 Å). The shortest Co–Co distance is 3.01 Å, Nb–Nb 3.09 Å and Co–Nb 3.12 Å.", "Formation energy: −2.067 eV per atom, from Co's fitted energy, bcc Nb (space group Im-3m) and O₂'s fitted energy.", "Magnetism: antiferromagnetic, with no net moment. Spins are parallel out to 3.01 Å, and opposed in all of the Co1–Co1 pairs at 3.05 Å and in all of the Co2–Co2 pairs at 3.39 Å. The spins form alternating (100) layers, 1.5 to 3.0 Å apart. The moments within atomic spheres, whose radii are about 0.4 of each atom's shortest bond and so grow with it, are Co1 ±2.55, Co2 ±2.51 μB.", "This is the lowest state found from 53 collinear starts. On the structure relaxed from parallel spins, rougher runs with fewer k-points give the states these energies in meV per Co, by the share of pairs that are opposed: this order (none of Co1–Co2 at 3.01 Å, all of Co1–Co1 at 3.05 Å and all of Co2–Co2 at 3.39 Å), −10.1; 1/4 of Co1–Co2 at 3.01 Å, half of Co1–Co1 at 3.05 Å and all of Co2–Co2 at 3.39 Å, −8.3; all of Co1–Co2 at 3.01 Å, none of Co1–Co1 at 3.05 Å and all of Co2–Co2 at 3.39 Å, −7.0; parallel, 0. With the full k-points, and relaxed only where that promised a gain, this state lies 10.1 meV per Co below parallel spins. Relaxing this order promised next to no gain, so its structure is the one to which the parallel start relaxed. The list leaves out further states, from −6.6 up.", "Occupations of the d shells' natural orbitals, out of 1 for each spin, with U = 3.32 eV on Co: Co1, majority 1.00 × 3, 0.99 × 2 and minority 0.99 × 2, 0.12 × 2, 0.04; Co2, majority 1.00 × 3, 0.99 × 2 and minority 0.99 × 2, 0.13 × 2, 0.05.", "These electrons may settle in several states, and this is the lowest that a search found in this cell.", "Band gap (PBE+U): 2.32 eV, direct, at M."]}, "run_times": {"this_calculation": ["The learned potential PET-OMat, first guess at the structure, which DFT may not use (30 atoms): 7 s on 4 vCPUs (Intel Xeon).", "PBE+U single point, 50 runs (30 atoms, 36 k-points): from 7 s (light settings) to 47 s (spin-polarised, light settings) on 4 vCPUs, summing to 22 min.", "PBE+U single point, 11 runs (spin-polarised): from 15 s to 54 s (both of those: 60 atoms, 18 k-points, light settings) on 16 vCPUs, summing to 5.2 min.", "PBE+U search for the lowest filling of the orbitals, 2 runs (30 atoms, 9 k-points, spin-polarised, light settings): 11 s to 2.7 min each on 4 vCPUs (AMD EPYC).", "PBE+U relaxation (30 atoms, 36 k-points, spin-polarised, 7 steps): 11 s on 16 vCPUs (AMD EPYC).", "PBE+U single point with band energies, 2 runs (30 atoms, 144 k-points, spin-polarised): 17 s (bands at 7 k-points) and 27 s (bands at 48 k-points) on 16 vCPUs (AMD EPYC).", "Together these used 3.3 vCPU-hours."]}}